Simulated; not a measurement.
{"formula": "Bi2Ga4O9", "space_group": "Pbam", "property": "relaxed structure and ground state", "method": {"name": "vdW-DF3-opt2", "program": "VASP 6.6.1", "in_general": "The crystal is relaxed with density functional theory in VASP, a plane-wave PAW code, using vdW-DF3-opt2, a nonlocal van der Waals functional, with spin. DFT starts from a learned potential's guess (PET-MAD or PET-OMat) where that lies near the starting structure, and from the starting structure too where the guess goes far. A few collinear magnetic orders are tried wherever a moment survives, and the relaxation keeps the starting symmetry unless such an order lowers it. All this is at 0 K, for perfectly ordered crystals, without zero-point energy, spin–orbit coupling or a Hubbard U. VASP gives the energies, forces and stresses, and our own optimiser moves the atoms and the cell, with the stress corrected for the finite cutoff.", "caveats": ["Spin–orbit coupling, which is left out, may narrow this gap. In our tests on 266 insulators with bismuth, pooled over methods from PBE and r²SCAN to hybrids and G₀W₀, it took 0.45 eV off the gap in the median, and up to 1.7."]}, "values": {"volume_Å3_per_atom": 13.22, "density_g_per_cm3": 7.04, "formation_energy_eV_per_atom": -1.789, "band_gap_eV": 2.82, "least_direct_gap_eV": 2.84, "magnetic_order": "none"}, "structure": {"cell": {"a": 7.944, "b": 8.384, "c": 5.954}, "sites": [["Bi", "4g", 0.1707, 0.3288, 0], ["Ga", "4e", 0, 0, 0.2575], ["Ga", "4h", 0.1484, 0.6648, 0.5], ["O", "2d", 0, 0.5, 0.5], ["O", "4g", 0.1504, 0.0669, 0], ["O", "4h", 0.1311, 0.094, 0.5], ["O", "8i", 0.1286, 0.7919, 0.2411]], "relaxed_in": "vdW-DF3-opt2", "starting_structure": "a measured one from the Crystallography Open Database", "before_relaxation": {"space_group": "Pbam", "cell": {"a": 7.93, "b": 8.305, "c": 5.898}, "sites": [["Bi", "4g", 0.1744, 0.3284, 0], ["Ga", "4e", 0, 0, 0.2588], ["Ga", "4h", 0.1482, 0.6622, 0.5], ["O", "2d", 0, 0.5, 0.5], ["O", "4g", 0.1471, 0.0722, 0], ["O", "4h", 0.1341, 0.0935, 0.5], ["O", "8i", 0.1305, 0.7922, 0.2432]]}}, "measured": ["Measured at 300 K: a = 7.930 Å, b = 8.305 Å and c = 5.898 Å (Liu et al., Inorganic Chemistry, 2015; COD 4342602). The relaxed volume is 2.1% larger. In the measured cell, the relaxed fractional coordinates put every atom within 0.06 Å of its measured place."], "notes_on_the_results": {"notes": ["Relaxed Bi₂Ga₄O₉: space group Pbam, 30 atoms in the primitive cell, 13.22 Å³ per atom, 7.04 g/cm³", "Neighbours: Bi has 6 O (4 at 2.17 to 2.45 and 2 at 2.96 Å). Ga1 has 6 O (2 at 1.95 and 4 at 2.02 Å) [GaO₆ octahedron, angles 81 to 98°]. Ga2 has 4 O (1 at 1.82, 1 at 1.85 and 2 at 1.88 Å) [GaO₄ tetrahedron, angles 105 to 112°]. O1 has 2 Ga at 1.82 Å (180° apart). O2 has 2 Ga at 2.02 Å and 2 Bi at 2.20 and 2.45 Å. O3 has 3 Ga (1 at 1.85 and 2 at 1.95 Å). O4 has 2 Ga at 1.88 and 2.02 Å and 2 Bi at 2.17 and 2.96 Å. The shortest Ga–Ga distance is 2.89 Å, Bi–Ga 3.35 Å and Bi–Bi 3.95 Å.", "Formation energy: −1.789 eV per atom, from rhombohedral Bi (space group R-3m), α-Ga (space group Cmce) and O₂ molecules.", "Magnetism: no moments survive from a start with parallel spins.", "Band gap (vdW-DF3-opt2): 2.82 eV, indirect, from a point near k = (0, 0.22, 0) to the zone-boundary point k = (0, 0, 0.5). The least direct gap is 2.84 eV, at the zone-boundary point k = (0, 0, 0.5). Spin–orbit coupling, which is left out, may narrow this gap. In our tests on 266 insulators with bismuth, pooled over methods from PBE and r²SCAN to hybrids and G₀W₀, it took 0.45 eV off the gap in the median, and up to 1.7. Here k is in the reciprocal axes of the conventional cell."]}, "run_times": {"this_calculation": ["VASP, vdW-DF3-opt2 single point, 2 runs (30 atoms): 2.5 min (3×3×3 k-mesh, spin-polarised, light settings) and 3.4 min (48 k-points) on 32 vCPUs (AMD EPYC).", "The learned potential PET-OMat, finite-difference Hessian to precondition DFT's relaxation (30 atoms): 12 s on 4 vCPUs (AMD EPYC).", "VASP, vdW-DF3-opt2 relaxation (30 atoms, 3×3×3 k-mesh, 4 steps): 5.8 min on 32 vCPUs (AMD EPYC).", "VASP, vdW-DF3-opt2 single point with band energies (30 atoms, 24 k-points, bands at 88 k-points): 9.1 min on 32 vCPUs (AMD EPYC).", "Together these used 11 vCPU-hours."]}}